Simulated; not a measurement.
{"series": "Knocking atoms off bare Al(111), then modified (added Br: 3 in the cell, or 3.6 per nm²), along the normal", "what_changes": "the kicked atoms", "about": "These values are gathered from the members' own records, and the series may have further members that aren't given here. A pair of members is compared in the methods that have both. The methods disagree on it if two put it in opposite orders, each by more than any stated margin, and it's otherwise too close to tell if one is within that margin. Signs are counted likewise. A percentage is null where the mean size is within the margin. Agreement between methods doesn't show that they're right.", "quantities": [{"quantity": "the least kick that takes it off, in eV", "methods_and_checks": ["Molecular dynamics in r²SCAN in VASP, on few k-points, with each threshold found to within 3%. Where surfaces are compared, each has one site, chosen for its few bonds to the host, and beside a foreign atom if any is. It needn't be the easiest site. A group's atoms all get the same velocity, and the threshold for a recoil of just one of them could be quite different. A sample was searched again in other functionals. Three thresholds in r²SCAN were checked against electron-beam damage. A threshold's largest part is the energy to free an atom, which was checked by 24 elements' cohesive energies, without zero-point or spin–orbit terms. In r²SCAN those are a mean of 0.36 eV (6%) off, and the differences between elements 0.51 eV (25%), of which 94% have the right sign. The three thresholds meet the marks that were set beforehand, but those differences miss theirs, of 20%, so a comparison between elemental solids is rough."], "members": [{"member": "AlBr from atom 48, with 10 bonds to Al", "r²SCAN": 3.13}, {"member": "AlBr from atom 55, with 6 bonds to Al", "r²SCAN": 2.82}, {"member": "Br from atom 62, with 1 bond to Al", "note": "BrAl leaves.", "r²SCAN": 3.48}]}, {"quantity": "the frozen removal energy, in eV", "methods_and_checks": ["In VASP, on few k-points. The energy to take the kicked atoms far away with every atom frozen, theirs and the slab's, as single points on the r²SCAN structure. The slab and the free atoms are each neutral, and each the lowest that a few starting spins led to. The other methods start from r²SCAN's electronic states, and only rVV10 has long-range dispersion. Nothing relaxes, so it's more than a desorption energy. It can't be measured."], "members": [{"member": "AlBr from atom 48, with 10 bonds to Al", "r²SCAN": 2.72, "r²SCAN+rVV10": 3.02, "PBEsol": 2.92, "RPBE": 1.96}, {"member": "AlBr from atom 55, with 6 bonds to Al", "r²SCAN": 2.43, "r²SCAN+rVV10": 2.74, "PBEsol": 2.59, "RPBE": 1.83}, {"member": "Br from atom 62, with 1 bond to Al", "r²SCAN": 3.06, "r²SCAN+rVV10": 3.23, "PBEsol": 3.23, "RPBE": 2.75}], "agreement": {"margin": 0.1, "all methods": {"on_each_member's_sign": {"agree": 3, "disagree": 0}, "on_each_pair's_order": {"agree": 3, "disagree": 0}}, "r²SCAN+rVV10 against r²SCAN": {"on_each_member's_sign": {"agree": 3, "disagree": 0}, "on_each_pair's_order": {"agree": 3, "disagree": 0}, "mean_difference": 0.26, "mean_absolute_difference_as_percent_of_the_mean_size": 9.5, "mean_absolute_difference_in_changes_between_members_as_percent_of_their_mean_size": 22.2}, "PBEsol against r²SCAN": {"on_each_member's_sign": {"agree": 3, "disagree": 0}, "on_each_pair's_order": {"agree": 3, "disagree": 0}, "mean_difference": 0.177, "mean_absolute_difference_as_percent_of_the_mean_size": 6.5, "mean_absolute_difference_in_changes_between_members_as_percent_of_their_mean_size": 6.3}, "RPBE against r²SCAN": {"on_each_member's_sign": {"agree": 3, "disagree": 0}, "on_each_pair's_order": {"agree": 3, "disagree": 0}, "mean_difference": -0.557, "mean_absolute_difference_as_percent_of_the_mean_size": 20.3, "mean_absolute_difference_in_changes_between_members_as_percent_of_their_mean_size": 71.4}}}]}